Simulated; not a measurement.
{"formula": "Cu3Ru4O12", "space_group": "Im-3", "property": "relaxed structure and formation energy", "method": {"name": "r²SCAN", "program": "dft", "known_error": "On oxides and halides in our tests, it missed measured formation enthalpies by 0.07 eV per atom and volumes by 1% on average. Its competing phases and elements may have used one too. Put on one zero, their energies agreed within 0.13 meV per atom in nine of ten, but about one magnetic run in fifty ended in another state."}, "notes": ["A learned potential took the relaxation's first steps, and DFT finished it. No distortion of lower symmetry was looked for, except any that an order of spins or orbitals brings, so the crystal may be unstable against one.", "The hull is built from a list of measured and predicted phases of these elements, in the same method. Most of those were relaxed by a learned potential and then loosely by DFT, which in a few left the potential's cell as it was.", "In our tests the cohesive energies of 22 transition metals missed by 0.4 eV per atom on average, and a compound carries its elements' errors in proportion.", "The states at the Fermi level are averaged over about 0.1 eV.", "The formation energy is relative to fcc Cu, hcp Ru and O₂ molecules.", "Our list of phases has no other structure of this formula, so none was compared.", "r²SCAN binds monovalent Cu in oxides too weakly against divalent Cu and the metal, by about 0.1 eV for each Cu atom in our test against measurement. So it makes Cu₂O unstable against CuO and Cu, though the real one is stable.", "Without a U, r²SCAN can turn an insulating oxide or halide with moments into a metal.", "The calculation leaves out spin–orbit coupling, which is strong on Ru, and can change or remove the moments, and with them the order and any gap.", "r²SCAN can give a metal moments that are too large, or that the real one lacks, and can choose the wrong order."], "caution": "Some of these results are doubtful; see the notes after them.", "values": {"formation_energy_eV_per_atom": -1.019, "energy_above_hull_meV_per_atom": 0, "cohesive_energy_eV_per_atom": 4.75, "band_gap_eV": 0.0, "states_at_fermi_level_per_eV_per_atom": 0.25, "unenhanced_sommerfeld_coefficient_mJ_per_K2_per_mol_of_atoms": 0.59, "density_g_per_cm3": 6.61, "volume_Å3_per_atom": 10.41, "magnetic_order": "ferrimagnetic", "kind_of_order_is_decided_in_this_method": true, "net_moment_μB_per_formula_unit": 7.0, "dimensions_of_bonding": 3, "is_polar": false, "nearest_neighbours_Å": {"Cu–O": 1.88, "Ru–O": 1.97}, "neighbours": {"Cu": "8 O (4 at 1.88 and 4 at 2.72 Å) [CuO₄ square]", "Ru": "6 O at 1.97 Å [RuO₆ octahedron]", "O": "2 Cu at 1.88 and 2.72 Å and 2 Ru at 1.97 Å"}, "shortest_distances_of_other_pairs_Å": {"Cu–Ru": 3.18, "Cu–Cu": 3.67, "Ru–Ru": 3.67}, "lowest_mixture_of_other_formulas": [{"formula": "CuRu2O6", "space_group": "P4_2/mnm", "share_of_atoms": 0.474, "formation_energy_eV_per_atom": -1.001, "structure_is_by_analogy": true}, {"formula": "RuO2", "space_group": "P4_2/mnm", "share_of_atoms": 0.316, "formation_energy_eV_per_atom": -1.193, "structure_is_from": "the Materials Project"}, {"formula": "CuO", "space_group": "C2/c", "share_of_atoms": 0.21, "formation_energy_eV_per_atom": -0.771, "structure_is_from": "the Materials Project"}], "energy_above_that_mixture_meV_per_atom": -6}, "structure": {"cell": {"a": 7.341}, "sites": [["Cu", "6b", 0, 0.5, 0.5], ["Ru", "8c", 0.25, 0.25, 0.25], ["O", "24g", 0, 0.1783, 0.3156]], "relaxed_in": "r²SCAN", "before_relaxation": {"source": "a calculated one from the Alexandria database", "space_group": "Im-3", "cell": {"a": 7.399}, "sites": [["Cu", "6b", 0, 0.5, 0.5], ["Ru", "8c", 0.25, 0.25, 0.25], ["O", "24g", 0, 0.1776, 0.314]]}}, "notes_on_the_results": {"notes": ["The relaxed crystal is itself among the listed phases, one from Alexandria.", "The Ru ions lie on a symmetry axis and, by a rough count from the net moment, may have their d level partly filled, and no run started from a Jahn–Teller distortion that alternates from ion to ion. So r²SCAN could have missed a gap that needs such a distortion, or an order of the orbitals or charges.", "Its electrons could fill whole bands, but these overlap the next by at least 1.22 eV."]}, "run_times": {"relaxation_and_ground_state": ["The learned potential PET-MAD, first guess at the structure, which DFT may not use (19 atoms): 13 s on 4 vCPUs (AMD EPYC).", "r²SCAN single point (19 atoms, 4×4×4 k-mesh, spin-polarised): 22 s on 4 vCPUs (AMD EPYC).", "r²SCAN single point, 2 runs (19 atoms, 6×6×6 k-mesh, spin-polarised, light settings): 21 to 22 s each on 16 vCPUs (AMD EPYC).", "r²SCAN relaxation, 3 runs (spin-polarised, 5 steps): from 13 s (19 atoms, 6×6×6 k-mesh) to 91 s (38 atoms, 100 k-points) on 16 vCPUs (AMD EPYC), summing to 2.3 min.", "r²SCAN single point, 3 runs (19 atoms, 6×6×6 k-mesh, light settings): from 9 s to 19 s (spin-polarised) on 4 vCPUs (AMD EPYC), summing to 42 s.", "r²SCAN single point, 9 runs (spin-polarised): from 10 s (19 atoms, 8×8×8 k-mesh) to 2.0 min (38 atoms, 256 k-points) on 16 vCPUs (AMD EPYC), summing to 5.2 min.", "r²SCAN single point with band energies, 2 runs (19 atoms, 8×8×8 k-mesh, spin-polarised): 18 s (bands at 23 k-points) and 20 s (bands at 90 k-points) on 16 vCPUs (AMD EPYC).", "Together these used 2.5 vCPU-hours."]}}